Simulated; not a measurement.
{"defect": "interstitial H", "place": "3.6 Å inside the electrode from interface 2", "stack": "amorphous Al₂O₃ between TiN(001) electrodes", "series": ["Interstitial H, in a stack of amorphous Al₂O₃ between TiN(001) electrodes, by its depth", "Interstitial H inside the electrode, for amorphous Al₂O₃ between electrodes, by the electrode"], "model": "The clean cell has 300 atoms and an area of 116 Å², with sides of 10.8 and 10.8 Å. It repeats the electrode and the oxide with no vacuum, so it's a shorted capacitor with two interfaces, whose outer planes of metal are 17.5 Å apart. The electrode is 5 atomic planes of rock-salt TiN(001). It has r²SCAN's lattice. The oxide has its exact formula, with no further oxygen for the electrode. So thin a glass lies partly in layers along the electrodes. In r²SCAN this glass's bands lie about 0.6 eV lower in its middle than near its faces, which a charged defect feels, and which the given edges average out. The learned potential PET-MAD melted the oxide and cooled it over 19 ps to its bulk's density, with springs that kept the electrode whole and the layers from mixing. r²SCAN took one of 3 such stacks, in which less space charge was frozen than in the lowest, tried 14 local disturbances on it (none of the last round lowered it by over 0.06 eV), and relaxed its atoms and period. It is one model, and a real interface has many structures. A barrier comes from a straight line through the oxide's inner potentials, extended towards the metal, though in a glass they can bend. ", "method": "Plane-wave PAW DFT, with waves that fade out about a cutoff of 510 eV and end at 561, a shifted 2×2×1 k-mesh and 0.2 eV of Gaussian smearing, extrapolated to none. The meta-GGA r²SCAN relaxed all the atoms. The screened hybrid HSE06, the meta-GGA LAK and the GGA PBEsol are single points on its structures. Each functional's last run had a search for lower electronic states, and a free spin unless a note says otherwise. A hybrid gives the oxide the widest gap of these, and is the least suited to the metal. The learned potential PET-MAD tried it in 14 voids of this region, and relaxed 26 more starts around the best. r²SCAN relaxed 5 of the resulting forms. Before r²SCAN's lowest form was chosen, another learned potential relaxed 64 distortions of the best so far, and r²SCAN relaxed 3 of the new forms that it gave. The lattice is the clean stack's. Every formation energy includes r²SCAN's step to a 4×4×1 mesh, which is +0.04 eV. The oxide's band edges are its bulk's in the same functional, lined up by the potential at its inner atoms. A glass's lie in the tails of its bands. The cell is neutral, so any charge on the defect comes from the electrodes, whose Fermi level sets it. Every value is for this cell's 8.6 × 10¹³ defects per cm², with no correction to a lone defect. Inside the oxide that density favours smaller charges, lowers a positive defect's levels and raises a negative one's. No value has vibrations or temperature.", "known_errors": "Against 10 measured barriers for electrons, in stacks with stoichiometric interfaces, HSE06 was 1.34 eV off on average (42% of their size), mostly too low. That failed our check, as it did no better between like cases than predicting no change. Against 8 measured barriers for electrons, in stacks with oxidised interfaces, HSE06 was 0.80 eV off on average (25% of their size), mostly too low. That failed our check, as it did no better between like cases than predicting no change. A defect's shift of the barrier had the measured sign in 9 of 9 cases in HSE06, as a median over sites, though 7 of those medians were under 0.1 eV. No formation energy or size of a shift was checked. Where this model's barriers differ from a real gate's, a defect inside the oxide can take another charge there, and its energy differs by about its charge times that. In r²SCAN, doubling the cell's area (at one k-point) lowered the formation energies of charged defects inside the oxide by 0.07 to 0.21 eV in HfO₂ (four cases, averaging 3.5% of their mean size) and by 0.4 to 0.5 eV in SiO₂ (three, 23%). It moved two in amorphous Al₂O₃ by −0.1 and +0.7 eV, the second of which had rebuilt the small cell's glass, and two at an interface by up to 0.06 eV. A harder search, from other random starts, agreed within 0.02 eV in 22 of 23 sampled cases, and lowered one O vacancy in a glass by 1.4 eV (23%). Both used only PET-MAD. Further starts from another learned potential lowered 5 of 50 cases by over 0.1 eV, by a median of 0.4 eV (19%) and up to 4.8, and the method says whether this case had those. No search annealed, so a lower form can still be missed, above all in a glass.", "notes": ["The defect's forces on r²SCAN's structure reach 0.6 eV/Å in PBEsol, so a relaxation of its own would lower that energy."], "conventions": "A formation energy exchanges atoms with H₂ molecules. Edges and peaks count from the Fermi level, and the near atoms' places from the defect, with z rising through the oxide from interface 1 to 2. The barrier runs from the Fermi level to the oxide's conduction edge. The bands' shift fades towards a far electrode because the two are shorted. The barrier's shift follows that of the bands back to the nearer interface, and a positive one raises the electrode's effective work function.", "formation_energy_eV": {"HSE06": 2.35, "LAK": 2.53, "r²SCAN": 2.42, "PBEsol": 2.12}, "shift_of_that_barrier_eV": {"HSE06": 0.02, "LAK": 0.02, "r²SCAN": 0.02, "PBEsol": 0.02}, "agreement_of_the_functionals": {"formation_energy": "the same sign in all, with a spread of 0.41 eV, or 17% of its mean size", "shift_of_the_barrier": "within 0.02 eV of zero in all, with a spread of 0.00 eV"}, "relaxed_structure": {"r²SCAN": {"bonds_angstrom": {"H301": {"N70": 1.04, "Ti50": 1.92, "Ti74": 1.93, "Ti64": 1.93}}, "largest_move_of_a_host_atom_angstrom": {"within 5 Å": 0.18, "beyond": 0.03}, "near_atoms_angstrom": {"H301": [0.0, 0.0, 0.0], "N70": [0.68, -0.47, 0.63], "Ti50": [0.7, -0.49, -1.72], "Ti74": [0.26, 1.78, 0.69], "Ti64": [-1.56, -0.93, 0.67], "N40": [0.26, 1.61, -1.51], "N30": [-1.41, -0.87, -1.5], "N54": [-1.83, 1.2, 0.62], "Ti34": [-1.82, 1.18, -1.49], "Ti73": [2.78, -0.02, 0.6], "Ti77": [1.07, -2.58, 0.6], "Ti102": [0.66, -0.43, 2.79], "N47": [1.07, -2.53, -1.49], "N62": [2.32, 2.05, 0.61], "N39": [2.74, -0.04, -1.56], "N59": [-1.02, -2.95, 0.63], "N92": [0.24, 1.64, 2.75]}}}, "other_minima_without_the_electronic_search": {"r²SCAN": [{"eV_higher": 0.04, "bonded_to": "three Ti and one N"}, {"eV_higher": 0.07, "bonded_to": "four Ti"}]}, "electrons": {"HSE06": {"bader_charges": {"H301": 0.2, "N70": -1.65, "Ti50": 1.78, "Ti74": 1.84, "Ti64": 1.81}, "their_changes_from_the_clean_stack": {"N70": 0.22, "Ti50": -0.07, "Ti74": -0.05, "Ti64": -0.06}, "spin_on_the_near_atoms_muB": 0.0, "shift_of_the_oxide's_bands_eV_by_distance_from_that_interface": {"4 Å": 0.02, "6 Å": 0.02, "9 Å": 0.02, "11 Å": 0.02, "14 Å": 0.01}}, "LAK": {"bader_charges": {"H301": 0.18, "N70": -1.64, "Ti50": 1.81, "Ti74": 1.86, "Ti64": 1.84}, "their_changes_from_the_clean_stack": {"N70": 0.25, "Ti50": -0.07, "Ti74": -0.05, "Ti64": -0.05}, "spin_on_the_near_atoms_muB": 0.0, "shift_of_the_oxide's_bands_eV_by_distance_from_that_interface": {"4 Å": 0.02, "6 Å": 0.02, "9 Å": 0.02, "11 Å": 0.02, "14 Å": 0.01}}, "r²SCAN": {"bader_charges": {"H301": 0.18, "N70": -1.61, "Ti50": 1.75, "Ti74": 1.79, "Ti64": 1.78}, "their_changes_from_the_clean_stack": {"N70": 0.21, "Ti50": -0.06, "Ti74": -0.05, "Ti64": -0.05}, "spin_on_the_near_atoms_muB": 0.0, "shift_of_the_oxide's_bands_eV_by_distance_from_that_interface": {"4 Å": 0.02, "6 Å": 0.02, "9 Å": 0.02, "11 Å": 0.02, "14 Å": 0.01}}, "PBEsol": {"bader_charges": {"H301": 0.2, "N70": -1.56, "Ti50": 1.65, "Ti74": 1.69, "Ti64": 1.68}, "their_changes_from_the_clean_stack": {"N70": 0.16, "Ti50": -0.06, "Ti74": -0.05, "Ti64": -0.05}, "spin_on_the_near_atoms_muB": 0.0, "shift_of_the_oxide's_bands_eV_by_distance_from_that_interface": {"4 Å": 0.01, "6 Å": 0.01, "9 Å": 0.01, "11 Å": 0.01, "14 Å": 0.01}}}, "run_times": ["survey of an interstitial's places with the learned potential PET-MAD (301 atoms): 110 s on 16 vCPUs (AMD EPYC).", "search of the defect's forms with the learned potential PET-MAD (301 atoms): 307 s on 16 vCPUs (AMD EPYC).", "relaxation with r²SCAN, 9 runs (300 to 301 atoms): 76 to 549 s each on 16 vCPUs (AMD EPYC, AMD EPYC 9755, Intel Xeon, Intel Xeon 6975P-C).", "single point with r²SCAN, 3 runs (300 to 301 atoms): 430 to 1,181 s each on 16 vCPUs (AMD EPYC, Intel Xeon).", "relaxations with a learned potential, and not DFT (301 atoms): 12 s on one shared H100.", "single point with r²SCAN (301 atoms): 15 s on one H100.", "single point with HSE06 (300 atoms): 206 s on one H200.", "single point with HSE06 (301 atoms): 258 s on one H100.", "single point with LAK, 2 runs (300 to 301 atoms): 715 to 3,603 s each on 16 vCPUs (AMD EPYC, AMD EPYC 9755).", "single point with PBEsol, 2 runs (300 to 301 atoms): 400 to 1,269 s each on 16 vCPUs (AMD EPYC, AMD EPYC 9755)."]}